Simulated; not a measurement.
{"formula": "Sr2CdIrO6", "space_group": "P2_1/c", "property": "relaxed structure and formation energy", "method": {"name": "r²SCAN", "program": "dft", "known_error": "On oxides and halides in our tests, it missed measured formation enthalpies by 0.07 eV per atom and volumes by 1% on average. Its competing phases and elements may have used any of our builds. Put on one zero, their energies agreed within 0.13 meV per atom in nine of ten, but about one magnetic run in fifty ended in another state."}, "notes": ["A learned potential took the relaxation's first steps, and DFT finished it. No distortion of lower symmetry was looked for, except any that an order of spins or orbitals brings, so the crystal may be unstable against one.", "The values with spin–orbit coupling rest on a further run, with no atom moved and the spins started along c. All the others leave it out.", "The hull is built from a list of measured and predicted phases of these elements, in the same method. Most of those were relaxed by a learned potential and then loosely by DFT, which in a few left the potential's cell as it was.", "In our tests the cohesive energies of 22 transition metals missed by 0.4 eV per atom on average, and a compound carries its elements' errors in proportion.", "A label such as O1 counts that element's sites, in the structure's order.", "The formation energy is relative to fcc Sr (ferromagnetic in r²SCAN, unlike the real metal; the moments lower that metal by about 8 meV per Sr atom), hcp Cd, fcc Ir and O₂ molecules.", "Our list of phases has no other structure of this formula, so none was compared.", "Its gap is called direct or indirect in the zone of the magnetic cell, which is twice as large as the crystal's primitive cell and folds its bands.", "With spin–orbit coupling a gap in r²SCAN is usually too narrow, so it needn't be nearer the real one than the gap without.", "The magnetic orders were compared without spin–orbit coupling, which is strong on Ir, and can change which is lowest.", "r²SCAN can choose the wrong magnetic order, or give one to a crystal that really has none."], "caution": "Some of these results are doubtful; see the notes after them.", "values": {"formation_energy_eV_per_atom": -1.933, "energy_above_hull_meV_per_atom": 0, "cohesive_energy_eV_per_atom": 4.82, "band_gap_eV": 0.87, "gap_is_direct": false, "least_direct_gap_eV": 0.89, "density_g_per_cm3": 7.05, "volume_Å3_per_atom": 13.57, "magnetic_order": "antiferromagnetic", "kind_of_order_is_decided_in_this_method": true, "net_moment_μB_per_formula_unit": 0.0, "formation_energy_with_spin_orbit_eV_per_atom": -1.941, "band_gap_with_spin_orbit_eV": 0.67, "dimensions_of_bonding": 3, "is_polar": false, "nearest_neighbours_Å": {"Ir–O": 1.93, "Cd–O": 2.25, "Sr–O": 2.49}, "neighbours": {"Sr": "8 O at 2.49 to 2.86 Å [2 more O at 3.30 to 3.40 Å]", "Cd": "6 O (2 at 2.25, 2 at 2.27 and 2 at 2.29 Å) [CdO₆ octahedron]", "Ir": "6 O (4 at 1.93 and 2 at 1.94 Å) [IrO₆ octahedron]", "O1": "1 Ir at 1.93 Å, 1 Cd at 2.25 Å and 2 Sr at 2.49 and 2.56 Å", "O2": "1 Ir at 1.93 Å, 1 Cd at 2.27 Å and 3 Sr (1 at 2.51, 1 at 2.76 and 1 at 2.84 Å)", "O3": "1 Ir at 1.94 Å, 1 Cd at 2.29 Å and 3 Sr (1 at 2.52, 1 at 2.73 and 1 at 2.86 Å)"}, "shortest_distances_of_other_pairs_Å": {"Sr–Cd": 3.33, "Sr–Ir": 3.34}, "lowest_mixture_of_other_formulas": [{"formula": "Sr7Ir4O19", "space_group": "C2/m", "share_of_atoms": 0.6, "formation_energy_eV_per_atom": -1.987, "structure_is_by_analogy": true}, {"formula": "CdO", "space_group": "Fm-3m", "share_of_atoms": 0.2, "formation_energy_eV_per_atom": -1.257, "structure_is_from": "the Materials Project"}, {"formula": "Sr3IrO6", "space_group": "P1", "share_of_atoms": 0.2, "formation_energy_eV_per_atom": -2.306, "structure_is_by_analogy": true}], "energy_above_that_mixture_meV_per_atom": -29}, "structure": {"cell": {"a": 5.716, "b": 5.85, "c": 9.915, "beta": 125.07}, "sites": [["Sr", "4e", 0.2598, 0.0474, 0.7493], ["Cd", "2a", 0, 0, 0], ["Ir", "2d", 0.5, 0, 0.5], ["O", "4e", 0.1875, 0.0257, 0.2702], ["O", "4e", 0.2668, 0.6874, 0.0399], ["O", "4e", 0.3638, 0.2289, 0.0469]], "relaxed_in": "r²SCAN", "before_relaxation": {"source": "a calculated one from the Alexandria database", "space_group": "P2_1/c", "cell": {"a": 5.774, "b": 5.958, "c": 10.024, "beta": 125.07}, "sites": [["Sr", "4e", 0.2607, 0.0517, 0.7488], ["Cd", "2a", 0, 0, 0], ["Ir", "2d", 0.5, 0, 0.5], ["O", "4e", 0.181, 0.0317, 0.2706], ["O", "4e", 0.2662, 0.6841, 0.042], ["O", "4e", 0.3726, 0.2283, 0.0518]]}}, "notes_on_the_results": {"notes": ["Through its 8 O, Sr shares faces with 1 Cd and 1 Ir, edges with 4 Sr, 2 Cd and 2 Ir, and corners with 6 Sr, 1 Cd and 1 Ir. Through its 6 O, Cd shares faces with 2 Sr, edges with 4 Sr, and corners with 2 Sr and 6 Ir. Through its 6 O, Ir shares faces with 2 Sr, edges with 4 Sr, and corners with 2 Sr and 6 Cd.", "The relaxed crystal is itself among the listed phases, one from Alexandria.", "Its band edges weren't searched for again with spin–orbit coupling, so its gap with that may be too wide.", "Without a U, the gap in r²SCAN of a compound with moments on an open d shell can be several times too narrow."]}, "run_times": {"relaxation_and_ground_state": ["The learned potential PET-MAD, first guess at the structure, which DFT may not use (20 atoms): 14 s on 4 vCPUs (AMD EPYC).", "r²SCAN single point, 4 runs (spin-polarised): from 15 s (20 atoms, 64 k-points, light settings) to 54 s (40 atoms, 32 k-points, light settings) on 4 vCPUs, summing to 1.9 min.", "r²SCAN single point (20 atoms, 192 k-points, spin-polarised): 3 s on one H100 GPU.", "r²SCAN single point (40 atoms, 32 k-points, spin-polarised, light settings): 9 s on 16 vCPUs (AMD EPYC).", "r²SCAN relaxation (20 atoms, 72 k-points, spin-polarised, 5 steps): 19 s on 16 vCPUs (Intel Xeon).", "r²SCAN single point, 7 runs (light settings): from 20 s (20 atoms, 72 k-points) to 62 s (40 atoms, 36 k-points, spin-polarised) on 4 vCPUs, summing to 5.2 min.", "r²SCAN single point (40 atoms, 96 k-points, spin-polarised): 5 s on one H100 GPU.", "r²SCAN single point with band energies, 3 runs (40 atoms, 96 k-points, spin-polarised): from 47 s (bands at 15 k-points) to 2.5 min (bands at 53 k-points) on 16 vCPUs, summing to 5.4 min.", "r²SCAN single point with band energies (40 atoms, 24 k-points, bands at 12 k-points, spin-polarised): 4 s on one H100 GPU.", "r²SCAN+SOC single point with band energies (40 atoms, 24 k-points, bands at 12 k-points): 22 s on one H100 GPU.", "Together these used 2.0 vCPU-hours and 34 s of an H100."]}}